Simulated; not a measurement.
{"formula": "La4FeGe", "space_group": "P-1", "property": "Bader charges", "method": {"name": "r²SCAN, with Bader's analysis of the density", "program": "our DFT code", "known_error": "In our tests on over 100 crystals, our DFT code's and VASP's mean charges of an element differed by 0.01 e in the median, and by about 0.3 e at most, in perchlorates, where our DFT code's match a calculation with all the electrons."}, "notes": ["Sites are numbered by element in the order of the structure's list, and are given only where an element's atoms differ by 0.05 e or more.", "A Bader charge is not an oxidation state: in a salt it's usually smaller, and in an alloy it also counts how the atoms share the space.", "Our own script averages the atoms' charges, and gives any maximum of the density on a bond between two like atoms of a non-metal or metalloid to those atoms.", "Electrons between the atoms, as in an electride, count as an atom's unless the density has a maximum there.", "The remaining notes are on the crystal's structure and ground state.", "r²SCAN puts the magnetic metals Cr, Fe and Co too low in energy beside many of their compounds, so one that has been made can seem unstable, most of all where that element is among its competing phases.", "r²SCAN can give a metal moments that are too large, or that the real one lacks, and can choose the wrong order."], "structure": {"cell": {"a": 6.429, "b": 7.929, "c": 8.301, "alpha": 113.19, "beta": 104.4, "gamma": 100.32}, "sites": [["La", "2i", 0.0503, 0.2573, 0.3526], ["La", "2i", 0.213, 0.3195, 0.8711], ["La", "2i", 0.3493, 0.9297, 0.1058], ["La", "2i", 0.376, 0.7097, 0.3994], ["Fe", "2i", 0.1763, 0.9938, 0.4976], ["Ge", "2i", 0.4171, 0.6277, 0.7474]], "relaxed_in": "r²SCAN", "starting_structure": "a calculated one from the Alexandria database"}, "values": {"mean_charges_e": {"La": 0.79, "Fe": -1.28, "Ge": -1.87}, "charges_of_unlike_sites_e": {"La1": 0.93, "La2": 0.93, "La3": 0.58, "La4": 0.71}, "mean_basin_volumes_Å3": {"La": 30.2, "Fe": 24.2, "Ge": 34.2}}, "ground_state": {"method": "r²SCAN", "program": "our DFT code", "energy_above_hull_meV_per_atom": 118, "magnetic_order": "ferromagnetic"}, "notes_on_the_results": {"notes": ["The remaining notes are on the crystal's structure and ground state.", "The crystal's relaxation began in space group C2/c with 12 atoms in the primitive cell, and didn't keep that symmetry."]}, "run_times": {"this_property": ["Our DFT code, r²SCAN single point with Bader charges (48 atoms, 96 k-points, spin-polarised): 28 min on 32 vCPUs (Intel Xeon)."]}}